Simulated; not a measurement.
{"formula": "BaSr3Ge2", "space_group": "Pmc2_1", "property": "phonon spectrum", "method": {"name": "harmonic phonons by finite displacements in r²SCAN", "program": "The DFT code for the forces and phonopy 4.13 for the interpolation, with our own scripts for the force constants and sums", "known_error": "In our tests of r²SCAN on insulators without moments, the highest optical frequency at Γ, without any longitudinal shift, was typically 1.3% from the measured one (91 crystals) and the entropy at 298 K 1.2% (62), with nine in ten within about 6 and 4%, but one soft polar mode was 30% too low."}, "notes": ["The force constants are from frozen waves at 8 distinct wavevectors, on a superlattice that is at least 10 Å across.", "The LO–TO splitting is from Born charges and ε∞ found by perturbation theory with r²SCAN.", "The optical frequencies at Γ are without the shift of the longitudinal modes.", "The sums over the modes are given whether or not the crystal survives to each temperature, and leave out anharmonicity and thermal expansion.", "An instability between the calculated wavevectors could be missed, as could a weak one to a uniform strain.", "The Debye temperature is that of a Debye spectrum with the same mean frequency, and can lie far from the usual one, which rests on the sound waves.", "The dispersion's lines are in the reciprocal axes of the conventional cell, and run from Γ up to the wave that doubles the primitive cell. A point with * is interpolated, which is least sure for the lowest branches, and can make a real mode imaginary. At ζ = 0 the longitudinal modes have their shift for that direction.", "Wavevectors q are in the reciprocal axes of the conventional cell."], "caution": "The crystal's structure or ground state is in some doubt; see the notes after the results.", "structure": {"cell": {"a": 5.222, "b": 9.624, "c": 8.385}, "sites": [["Ba", "2a", 0, 0.076, 0], ["Sr", "2a", 0, 0.3323, 0.3714], ["Sr", "2b", 0.5, 0.1735, 0.6665], ["Sr", "2b", 0.5, 0.4254, 0.0426], ["Ge", "2a", 0, 0.3538, 0.7575], ["Ge", "2b", 0.5, 0.1523, 0.2777]], "relaxed_in": "r²SCAN", "starting_structure": "a calculated one from the Alexandria database"}, "values": {"has_imaginary_modes": false, "highest_frequency_cm-1": 166, "optical_frequencies_at_gamma_cm-1": [50, 51, 54, 55, 57, 68, 68, 72, 72, 75, 81, 84, 85, 89, 98, 99, 104, 105, 113, 115, 116, 118, 123, 126, 129, 131, 131, 137, 139, 140, 142, 148, 149], "highest_longitudinal_frequency_at_gamma_cm-1": 166, "frequencies_at_zone_boundary_cm-1": {"q = (0, 1/2, 0)": [29, 32, 32, 34, 48, 53, 64, 65, 67, 67, 71, 73, 73, 75, 84, 87, 88, 98, 99, 102, 108, 110, 112, 117, 120, 122, 127, 127, 129, 130, 137, 139, 140, 146, 158, 166], "q = (0, 0, 1/2)": [32, 32, 43, 43, 48, 48, 55, 55, 65, 65, 72, 72, 72, 72, 82, 82, 89, 89, 94, 94, 106, 106, 122, 122, 130, 130, 131, 131, 137, 137, 137, 137, 144, 144, 150, 150], "q = (1/2, 1/2, 0)": [32, 42, 43, 43, 53, 58, 62, 65, 66, 69, 72, 72, 81, 87, 88, 89, 100, 101, 103, 110, 110, 112, 112, 116, 119, 121, 124, 129, 131, 132, 134, 137, 142, 144, 150, 153], "q = (1/2, 0, 0)": [33, 43, 48, 49, 52, 55, 57, 60, 64, 64, 69, 75, 86, 88, 88, 93, 97, 104, 105, 106, 108, 110, 115, 121, 121, 124, 124, 126, 130, 132, 135, 140, 143, 144, 147, 150], "q = (1/2, 1/2, 1/2)": [38, 38, 41, 41, 59, 59, 60, 60, 66, 66, 72, 72, 80, 80, 83, 83, 97, 97, 98, 98, 115, 115, 117, 117, 125, 125, 128, 128, 129, 129, 137, 137, 146, 146, 151, 151], "q = (1/2, 0, 1/2)": [38, 38, 41, 41, 60, 60, 61, 61, 65, 65, 71, 71, 81, 81, 82, 82, 99, 99, 100, 100, 116, 116, 120, 120, 122, 122, 123, 123, 130, 130, 141, 141, 145, 145, 149, 149], "q = (0, 1/2, 1/2)": [40, 40, 43, 43, 48, 48, 52, 52, 66, 66, 72, 72, 77, 77, 90, 90, 93, 93, 94, 94, 103, 103, 106, 106, 125, 125, 131, 131, 131, 131, 137, 137, 150, 150, 158, 158]}, "dispersion_cm-1": {"(ζ, 0, 0)": {"ζ = 0": [0, 0, 0, 50, 51, 54, 55, 57, 68, 68, 71, 75, 81, 84, 85, 88, 89, 99, 104, 105, 105, 113, 115, 116, 118, 123, 126, 129, 131, 137, 139, 140, 142, 148, 149, 154], "ζ = 1/4*": [30, 35, 41, 48, 49, 49, 53, 57, 60, 73, 74, 79, 80, 84, 87, 93, 96, 99, 99, 106, 109, 112, 117, 117, 119, 120, 124, 124, 132, 132, 137, 141, 143, 146, 148, 153], "ζ = 1/2": [33, 43, 48, 49, 52, 55, 57, 60, 64, 64, 69, 75, 86, 88, 88, 93, 97, 104, 105, 106, 108, 110, 115, 121, 121, 124, 124, 126, 130, 132, 135, 140, 143, 144, 147, 150]}, "(0, ζ, 0)": {"ζ = 0": [0, 0, 0, 50, 51, 55, 57, 57, 68, 68, 71, 72, 75, 81, 84, 85, 90, 98, 100, 105, 105, 114, 115, 118, 121, 124, 126, 129, 131, 131, 137, 140, 142, 144, 148, 166], "ζ = 1/4*": [16, 16, 29, 42, 47, 53, 61, 63, 65, 70, 71, 74, 75, 81, 84, 85, 91, 97, 98, 103, 105, 111, 115, 118, 121, 125, 126, 129, 131, 132, 136, 137, 140, 146, 154, 166], "ζ = 1/2": [29, 32, 32, 34, 48, 53, 64, 65, 67, 67, 71, 73, 73, 75, 84, 87, 88, 98, 99, 102, 108, 110, 112, 117, 120, 122, 127, 127, 129, 130, 137, 139, 140, 146, 158, 166]}, "(0, 0, ζ)": {"ζ = 0": [0, 0, 0, 50, 53, 54, 55, 57, 68, 68, 72, 72, 75, 81, 84, 89, 92, 98, 99, 104, 105, 113, 116, 116, 123, 126, 129, 131, 131, 137, 139, 140, 142, 143, 149, 153], "ζ = 1/4*": [18, 23, 30, 46, 50, 51, 55, 58, 61, 69, 71, 72, 73, 82, 84, 88, 89, 90, 97, 98, 103, 110, 118, 122, 126, 126, 130, 131, 135, 137, 139, 141, 141, 144, 149, 152], "ζ = 1/2": [32, 32, 43, 43, 48, 48, 55, 55, 65, 65, 72, 72, 72, 72, 82, 82, 89, 89, 94, 94, 106, 106, 122, 122, 130, 130, 131, 131, 137, 137, 137, 137, 144, 144, 150, 150]}}, "density_of_states": {"bin_width_cm-1": 10, "percent_of_modes": [0, 0, 1, 4, 7, 8, 7, 8, 7, 8, 8, 8, 11, 9, 8, 4, 0]}, "mean_frequency_cm-1": 96, "mean_frequency_by_element_cm-1": {"Ba": 69, "Sr": 96, "Ge": 109}, "debye_temperature_of_the_mean_frequency_K": 184, "widest_gap_cm-1": 0, "zero_point_energy_meV_per_atom": 17.9, "vibrational_free_energy_meV_per_atom": {"50 K": 16, "100 K": 8, "200 K": -22, "298 K": -65, "600 K": -241, "1000 K": -534}, "vibrational_entropy_J_per_K_mol_atoms": {"50 K": 8.7, "100 K": 21.1, "200 K": 36.9, "298 K": 46.5, "600 K": 63.8, "1000 K": 76.5}, "isochoric_heat_capacity_J_per_K_mol_atoms": {"50 K": 13.9, "100 K": 21.0, "200 K": 23.9, "298 K": 24.4, "600 K": 24.8, "1000 K": 24.9}, "isochoric_specific_heat_at_298_K_J_per_g_K": 0.269, "mean_on_site_force_constant_N_per_m": {"Ba": 45, "Sr": 55, "Ge": 55}, "rms_displacement_along_one_axis_at_298_K_Å": {"Ba": 0.134, "Sr": 0.132, "Ge": 0.122}, "rms_displacement_along_one_axis_at_0_K_Å": {"Ba": 0.046, "Sr": 0.049, "Ge": 0.05}, "rms_displacement_by_axis_at_298_K_Å": {"Ba": {"a": 0.142, "b": 0.133, "c": 0.126}, "Sr": {"a": 0.134, "b": 0.125, "c": 0.137}, "Ge": {"a": 0.122, "b": 0.118, "c": 0.126}}}, "ground_state": {"method": "r²SCAN", "program": "dft", "energy_above_hull_meV_per_atom": 4, "magnetic_order": "none"}, "notes_on_the_results": {"notes": ["The zone's boundary is listed only where a wave doubles the cell. The softest mode there has 45% of its kinetic energy on Ba, 31% on Sr and 24% on Ge, and moves the atoms mostly along a. Ba moves furthest.", "The spectrum has no gap wider than 6 cm⁻¹.", "The remaining notes are on the crystal's structure and ground state.", "In r²SCAN, a gap as narrow as this crystal's is often half the real one, or less."]}, "run_times": {"this_property": ["r²SCAN single point (12 atoms, 192 k-points): 75 s on 4 vCPUs (Intel Xeon).", "r²SCAN single point, 98 runs: from 13 s (12 atoms, 192 k-points) to 2.1 min (24 atoms, 96 k-points) on 16 vCPUs, summing to 95 min.", "r²SCAN DFPT permittivity and Born charges with their ground state (12 atoms, 90 k-points, further k-points of its own for the field's response): 1.7 min on 16 vCPUs (AMD EPYC).", "phonopy, phonon spectrum and thermal properties from given force constants (12 atoms): 2 s on 4 vCPUs (AMD EPYC).", "phonopy, phonon density of states from given force constants (12 atoms): 2 s on 4 vCPUs (AMD EPYC).", "phonopy, phonon dispersion from given force constants (12 atoms): 1 s on 4 vCPUs (AMD EPYC).", "Together these used 26 vCPU-hours."]}}